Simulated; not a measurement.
{"formula": "BaSrZrS4", "space_group": "I4mm", "property": "relaxed structure and formation energy", "method": {"name": "r²SCAN+rVV10", "program": "dft"}, "notes": ["A learned potential took the relaxation's first steps, and DFT finished it. No distortion of lower symmetry was looked for, except any that an order of spins or orbitals brings, so the crystal may be unstable against one.", "The hull is built from a list of measured and predicted phases of these elements, in the same method. Most of those were relaxed by a learned potential and then loosely by DFT, which in a few left the potential's cell as it was.", "In our tests the cohesive energies of 22 transition metals missed by 0.4 eV per atom on average, and a compound carries its elements' errors in proportion.", "A label such as S1 counts that element's sites, in the structure's order.", "Our list of phases has no other structure of this formula, so none was compared."], "caution": "Some of these results are doubtful; see the notes after them.", "structure": {"cell": {"a": 4.936, "c": 15.425}, "sites": [["Ba", "2a", 0, 0, 0], ["Sr", "2a", 0, 0, 0.2826], ["Zr", "2a", 0, 0, 0.6416], ["S", "2a", 0, 0, 0.4734], ["S", "2a", 0, 0, 0.8065], ["S", "4b", 0, 0.5, 0.1445]], "relaxed_in": "r²SCAN+rVV10", "before_relaxation": {"source": "a calculated one from the Alexandria database", "space_group": "I4mm", "cell": {"a": 4.988, "c": 15.51}, "sites": [["Ba", "2a", 0, 0, 0], ["Sr", "2a", 0, 0, 0.2824], ["Zr", "2a", 0, 0, 0.6415], ["S", "2a", 0, 0, 0.473], ["S", "2a", 0, 0, 0.8061], ["S", "4b", 0, 0.5, 0.1445]]}}, "values": {"formation_energy_eV_per_atom": -2.172, "energy_above_hull_meV_per_atom": 84, "cohesive_energy_eV_per_atom": 5.38, "band_gap_eV": 0.77, "gap_is_direct": false, "least_direct_gap_eV": 1.02, "density_g_per_cm3": 3.93, "volume_Å3_per_atom": 26.85, "magnetic_order": "none", "dimensions_of_bonding": 3, "is_polar": true, "nearest_neighbours_Å": {"Zr–S": 2.47, "Sr–S": 2.94, "Ba–S": 2.99}, "neighbours": {"Ba": "9 S (1 at 2.99, 4 at 3.33 and 4 at 3.51 Å)", "Sr": "9 S (1 at 2.94, 4 at 3.26 and 4 at 3.51 Å)", "Zr": "6 S (4 at 2.47, 1 at 2.54 and 1 at 2.59 Å) [ZrS₆ octahedron]", "S1": "1 Zr at 2.59 Å, 1 Sr at 2.94 Å and 4 Ba at 3.51 Å", "S2": "1 Zr at 2.54 Å, 1 Ba at 2.99 Å and 4 Sr at 3.51 Å", "S3": "2 Zr at 2.47 Å (178° apart), 2 Sr at 3.26 Å and 2 Ba at 3.33 Å"}, "lowest_mixture_of_other_formulas": [{"formula": "BaZrS3", "space_group": "Pnma", "share_of_atoms": 0.714, "formation_energy_eV_per_atom": -2.162, "structure_is_from": "the Materials Project"}, {"formula": "SrS", "space_group": "Fm-3m", "share_of_atoms": 0.286, "formation_energy_eV_per_atom": -2.489, "structure_is_from": "the Materials Project"}], "energy_above_that_mixture_meV_per_atom": 84}, "notes_on_the_results": {"notes": ["Through its 9 S, Ba shares faces with 4 Ba, 1 Sr and 4 Zr, edges with 4 Sr, and corners with 4 Ba, 4 Sr and 1 Zr. Through its 9 S, Sr shares faces with 1 Ba, 4 Sr and 4 Zr, edges with 4 Ba, and corners with 4 Ba, 4 Sr and 1 Zr. Through its 6 S, Zr shares faces with 4 Ba and 4 Sr, and corners with 1 Ba, 1 Sr and 4 Zr (Zr–S–Zr 178°).", "The formation energy is relative to bcc Ba, fcc Sr (ferromagnetic in r²SCAN+rVV10, unlike the real metal; the moments lower that metal by about 8 meV per Sr atom), ω-Zr (lower in r²SCAN+rVV10 than its usual form) and orthorhombic S₈.", "No moments survive from a start with parallel spins.", "The band gap is indirect, from the zone-boundary point k = (0.5, 0.5, 0) to Γ. The least direct gap lies at Γ. Here k is in the reciprocal axes of the conventional cell.", "At its size, the gap in r²SCAN+rVV10 is typically 20 to 40% too narrow, by our tests, and can be under half the real one."], "on_the_method": {"known_error": "On compounds with a large volume per atom in our tests, it missed measured formation enthalpies by 0.06 eV per atom and volumes by 1.7% on average. Its competing phases and elements may have used any of our builds. Put on one zero, their energies agreed within 0.13 meV per atom in nine of ten, but about one magnetic run in fifty ended in another state."}}, "run_times": {"relaxation_and_ground_state": ["The learned potential PET-MAD, first guess at the structure, which DFT may not use (7 atoms): 11 s on 4 vCPUs (AMD EPYC).", "r²SCAN+rVV10 single point, 3 runs (7 atoms): from 13 s (75 k-points, spin-polarised) to 15 s (243 k-points) on 4 vCPUs (Intel Xeon), summing to 43 s.", "r²SCAN+rVV10 relaxation (7 atoms, 100 k-points, 6 steps): 18 s on 4 vCPUs (Intel Xeon).", "r²SCAN+rVV10 single point with band energies, 2 runs (7 atoms, 147 k-points): 11 s (bands at 7 k-points) and 23 s (bands at 66 k-points) on 4 vCPUs (Intel Xeon).", "Together these used 7.1 vCPU-minutes."]}}